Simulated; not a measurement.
{"formula": "VS2", "space_group": "P-3m1", "property": "relaxed structure and formation energy", "method": {"name": "r²SCAN+rVV10", "program": "dft", "known_error": "On layered crystals in our tests, it missed measured formation enthalpies by 0.08 eV per atom and volumes by 1.9% on average. Its competing phases and elements may have used any of our builds. Put on one zero, their energies agreed within 0.13 meV per atom in nine of ten, but about one magnetic run in fifty ended in another state."}, "notes": ["The hull is built from a list of measured and predicted phases of these elements, in the same method. Most of those were relaxed by a learned potential and then loosely by DFT, which in a few left the potential's cell as it was.", "In our tests the cohesive energies of 22 transition metals missed by 0.4 eV per atom on average, and a compound carries its elements' errors in proportion.", "The formation energy is relative to bcc V and orthorhombic S₈.", "A real form can lie above another if it is made at high pressure or temperature. DFT can also misrank two forms, as r²SCAN puts rutile above anatase, and hcp Co above bcc.", "r²SCAN+rVV10 can give a metal moments that are too large, or that the real one lacks, and can choose the wrong order."], "caution": "Some of these results are doubtful; see the notes after them.", "values": {"formation_energy_eV_per_atom": -1.037, "energy_above_hull_meV_per_atom": 27, "cohesive_energy_eV_per_atom": 4.73, "band_gap_eV": 0.0, "states_at_fermi_level_per_eV_per_atom": 0.15, "unenhanced_sommerfeld_coefficient_mJ_per_K2_per_mol_of_atoms": 0.36, "density_g_per_cm3": 3.62, "volume_Å3_per_atom": 17.6, "magnetic_order": "ferromagnetic", "kind_of_order_is_decided_in_this_method": false, "net_moment_μB_per_formula_unit": 1.0, "dimensions_of_bonding": 2, "is_polar": false, "nearest_neighbours_Å": {"V–S": 2.36}, "neighbours": {"V": "6 S at 2.36 Å [VS₆ octahedron]", "S": "3 V at 2.36 Å"}, "shortest_distances_of_other_pairs_Å": {"V–V": 3.26}, "lowest_mixture_of_other_formulas": [{"formula": "V5S8", "space_group": "C2/m", "share_of_atoms": 0.722, "formation_energy_eV_per_atom": -1.218, "structure_is_from": "the Materials Project"}, {"formula": "VS4", "space_group": "C2/c", "share_of_atoms": 0.278, "formation_energy_eV_per_atom": -0.661, "structure_is_from": "the Materials Project"}], "energy_above_that_mixture_meV_per_atom": 27}, "structure": {"cell": {"a": 3.257, "c": 5.747}, "sites": [["V", "1a", 0, 0, 0], ["S", "2d", "1/3", "2/3", 0.2472]], "relaxed_in": "r²SCAN+rVV10", "before_relaxation": {"source": "a calculated one from the Materials Project", "space_group": "P-3m1", "cell": {"a": 3.27, "c": 5.933}, "sites": [["V", "1a", 0, 0, 0], ["S", "2d", "1/3", "2/3", 0.2394]]}}, "notes_on_the_results": {"notes": ["DFT reaches this structure both by itself and after a learned potential has taken the relaxation's first steps. Its relaxation looked for no distortion of lower symmetry, except any that an order of spins or orbitals brings. A separate calculation of its harmonic phonons, in the same method, gave an imaginary mode. That may mean that the crystal would distort at 0 K, but in a metal or a magnet it can also be only an error of that calculation. These values are for the structure as given.", "The states at the Fermi level are averaged over about 0.1 eV. Its bands overlap so little that this average may be what gives it most of them, so they and the Sommerfeld coefficient are only rough.", "Through its 6 S, V shares edges with 6 V.", "The strongest bonds, judged by their lengths, form layers, and the shortest contact between those is S–S at 3.46 Å.", "Another structure of this formula, one from the Materials Project in space group P6_3/mmc, lies 13 meV per atom below the crystal. That structure has a formation energy of −1.050 eV per atom and 17.7 Å³ per atom, and is listed with 6 atoms in its primitive cell. On its own mesh of k-points, that structure's gap is 0.1 eV in r²SCAN+rVV10 (a full calculation may find another magnetic order, and a gap that differs by about 1 eV).", "The relaxed crystal is itself among the listed phases, one from the Materials Project, and the Materials Project or the COD lists a sample in its space group.", "The magnetic order is undecided, since the lowest states are too close to rank with confidence.", "The V ions lie on a symmetry axis and, by a rough count from the net moment, may have their d level partly filled, and no run started from a Jahn–Teller distortion that alternates from ion to ion. So r²SCAN+rVV10 could have missed a gap that needs such a distortion, or an order of the orbitals or charges.", "It has no gap, as the valence and conduction bands overlap, by at least 0.17 eV.", "Its bands, in r²SCAN+rVV10, touch or overlap only slightly, and that functional can close a real gap."]}, "run_times": {"relaxation_and_ground_state": ["r²SCAN+rVV10 single point, 11 runs: from 4 s (3 atoms, 196 k-points, spin-polarised) to 29 s (12 atoms, 252 k-points, spin-polarised, light settings) on 4 vCPUs, summing to 91 s.", "r²SCAN+rVV10 single point, 2 runs (12 atoms, spin-polarised, light settings): 6 s (252 k-points) and 9 s (288 k-points) on 16 vCPUs (Intel Xeon).", "r²SCAN+rVV10 single point (12 atoms, 288 k-points, spin-polarised, light settings): 3 s on one H100 GPU.", "r²SCAN+rVV10 relaxation, 5 runs (spin-polarised): from 7 s (3 atoms, 864 k-points, 10 steps) to 1.7 min (12 atoms, 200 k-points, 12 steps) on 16 vCPUs, summing to 2.9 min.", "r²SCAN+rVV10 relaxation, 3 runs (3 atoms, spin-polarised): from 5 s (320 k-points, 5 steps) to 53 s (4,356 k-points, 5 steps) on 4 vCPUs, summing to 65 s.", "r²SCAN+rVV10 relaxation, 2 runs (spin-polarised): 3 s (12 atoms, 200 k-points, 2 steps) and 4 s (3 atoms, 4,800 k-points, 5 steps) on one H100 GPU.", "r²SCAN+rVV10 single point with band energies, 2 runs (3 atoms, 4,800 k-points, spin-polarised): 22 s (bands at 31 k-points) and 24 s (bands at 429 k-points) on 4 vCPUs (Intel Xeon).", "r²SCAN+rVV10 single point with band energies (3 atoms, 4,800 k-points, bands at 1,627 k-points, spin-polarised): 11 s on 16 vCPUs (AMD EPYC).", "Together these used 67 vCPU-minutes and 10 s of an H100."]}}